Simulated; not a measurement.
{"formula": "Zr2AuB2", "space_group": "Cmmm", "property": "plasma frequency and Fermi velocity", "method": {"name": "r²SCAN", "program": "The DFT code and BoltzTraP2 26.3.1", "known_error": "In our tests on 28 metals, its plasma frequencies missed the measured ones by 13% in the median and were mostly too high, most of all in the magnets Fe and FeSn, at 1.7 and 2.6 times the measured."}, "notes": ["BoltzTraP2 interpolated the bands from 484 irreducible k-points. The sums over the Fermi surface are at 300 K, without spin–orbit coupling. The plasma frequency is Drude's, unscreened. All electrons are taken to have one mean free path λ, which isn't calculated. Correlations that make electrons heavier are left out."], "structure": {"cell": {"a": 3.137, "b": 13.391, "c": 3.402}, "sites": [["Zr", "4i", 0, 0.1441, 0], ["Au", "2c", 0.5, 0, 0.5], ["B", "4j", 0, 0.2767, 0.5]], "relaxed_in": "r²SCAN", "starting_structure": "a calculated one from the Open Quantum Materials Database"}, "values": {"plasma_frequency_eV": 5.4, "rms_fermi_velocity_1e5_m_per_s": 5.77, "resistivity_times_mean_free_path_1e-16_ohm_m2": 10.7, "lowest_plasma_frequency_eV": 4.25, "highest_plasma_frequency_eV": 6.0, "resistivity_times_mean_free_path_along_best_axis_1e-16_ohm_m2": 9.44, "resistivity_times_mean_free_path_along_worst_axis_1e-16_ohm_m2": 14.3}, "ground_state": {"method": "r²SCAN", "program": "dft", "energy_above_hull_meV_per_atom": 61, "magnetic_order": "none"}, "notes_on_the_results": {"notes": ["The plasma frequency is 6.00 eV along a, 5.77 along c and 4.25 along b, with a root mean square of 5.40. On their own k-mesh, these sums have 0.48 states per eV and atom at the Fermi level.", "The resistivity times λ is 9.44 × 10⁻¹⁶ Ω m² along a, 9.61 along c and 14.3 along b, with a harmonic mean of 10.7."]}, "run_times": {"this_property": ["r²SCAN single point with band energies, 3 runs (5 atoms, 640 k-points): from 7 s (bands at 192 k-points) to 11 s (bands at 320 k-points) on 4 vCPUs (AMD EPYC), summing to 27 s.", "BoltzTraP2, band interpolation and Boltzmann transport, 2 runs (5 atoms, 4 bands): 9 s (192 irreducible k-points) and 10 s (484 irreducible k-points) on 4 vCPUs (Intel Xeon).", "Together these used 3.1 vCPU-minutes."]}}